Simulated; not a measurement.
{"formula": "Zn2AlSb(OH)12", "space_group": "P-3", "property": "band gap", "method": {"name": "HSE06, without phonons or spin–orbit coupling, but for the values that name the coupling", "program": "dft", "known_error": "In our tests on crystals other than halides to which it gave 4 to 6 eV, HSE06 missed 14 measured band gaps by 0.4 eV on average, nearly always too narrow, and 28 edges of absorption by as much, either way."}, "notes": ["HSE06's band edges were sought on its k-mesh, at points where the ground state's bands lie at or near their edges, and where its own levels pointed to a narrower gap. So a place that symmetry doesn't fix is usually taken from those bands, and is only rough.", "The change that spin–orbit coupling makes to the gap is from HSE06 made self-consistent with it.", "Coordinates of k are in the reciprocal axes of the conventional cell."], "values": {"band_gap_eV": 4.8, "gap_type": "indirect", "valence_top_at": "near k = (0.33, 0.33, 0.44)", "conduction_bottom_at": "Γ", "least_direct_gap_eV": 5.25, "least_direct_gap_at": "Γ", "band_gap_with_spin_orbit_eV": 4.8, "least_direct_gap_with_spin_orbit_eV": 5.25}, "structure": {"cell": {"a": 5.361, "c": 9.74}, "sites": [["Zn", "2d", "1/3", "2/3", 0.0096], ["Al", "1a", 0, 0, 0], ["Sb", "1b", 0, 0, 0.5], ["O", "6g", 0.0045, 0.3071, 0.8983], ["O", "6g", 0.1315, 0.3398, 0.6198], ["H", "6g", 0.0325, 0.3118, 0.7992], ["H", "6g", 0.12, 0.6578, 0.6142]], "relaxed_in": "r²SCAN+rVV10", "starting_structure": "a calculated one from the Materials Project"}, "ground_state": {"method": "r²SCAN+rVV10", "program": "dft", "energy_above_hull_meV_per_atom": 4, "band_gap_eV": 3.4, "band_gap_with_spin_orbit_eV": 3.4, "magnetic_order": "none"}, "run_times": {"this_property": ["HSE06 single point with band energies, 2 runs (28 atoms, bands at 1 k-point): 10 s (18 k-points) and 19 s (32 k-points) on 16 vCPUs (AMD EPYC).", "HSE06+SOC single point with band energies (28 atoms, 18 k-points, bands at 1 k-point): 62 s on 16 vCPUs (AMD EPYC).", "Together these used 24 vCPU-minutes."]}}